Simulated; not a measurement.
{"formula": "CsTlTcBr6", "space_group": "C2", "property": "effective masses", "method": {"name": "r²SCAN+rVV10 without spin–orbit coupling or phonons, as the bare bands' conductivity masses, averaged over each edge's carriers at 300 K", "program": "The DFT code and BoltzTraP2 26.3.1"}, "notes": ["A carrier's mass is the harmonic mean over directions.", "The distance to the next band is the least at one k-point, among the states within 0.1 eV of the edge.", "Spin–orbit coupling on its heavy atoms can change the masses markedly.", "The moments are held in their order, which a real crystal may have lost at 300 K. Another order, even of nearly the same energy, can halve or double a heavy mass.", "Values are capped at 50 mₑ. A heavier mass is only rough, and the interpolation's noise can make it far too light.", "The remaining notes are on the crystal's structure and ground state.", "Without a U, the gap in r²SCAN+rVV10 of a compound with moments on an open d shell can be several times too narrow.", "r²SCAN+rVV10 can choose the wrong magnetic order, or give one to a crystal that really has none."], "caution": "Some of these results are doubtful; see the notes after them.", "values": {"electron_mass_mₑ": 16, "electron_masses_by_direction_mₑ": {"along a": 6.5, "along b": "over 50", "normal to the ab plane": "over 50"}, "electron_density_of_states_mass_mₑ": 12, "effective_density_of_conduction_states_at_300_K_per_cm3": 1e+21, "distance_to_the_next_conduction_band_of_its_spin_eV": 0.01, "hole_mass_mₑ": 14, "hole_masses_by_direction_mₑ": {"at 2° from [101]": 8.9, "along b": 14, "at 3° from [10−1]": 30}, "hole_density_of_states_mass_mₑ": 11, "effective_density_of_valence_states_at_300_K_per_cm3": 9.1e+20, "distance_to_the_next_valence_band_of_its_spin_eV": 0.02}, "structure": {"cell": {"a": 7.099, "b": 14.418, "c": 6.958, "beta": 95.28}, "sites": [["Cs", "2a", 0, 0, 0], ["Tl", "2b", 0, 0.3565, 0.5], ["Tc", "2b", 0, 0.6728, 0.5], ["Br", "4c", 0.1049, 0.549, 0.2772], ["Br", "4c", 0.1079, 0.7949, 0.2747], ["Br", "4c", 0.1809, 0.1768, 0.3104]], "relaxed_in": "r²SCAN+rVV10", "starting_structure": "a calculated one from the Alexandria database"}, "ground_state": {"method": "r²SCAN+rVV10", "program": "dft", "energy_above_hull_meV_per_atom": 129, "magnetic_order": "antiferromagnetic"}, "notes_on_the_results": {"notes": ["Electrons: 6.48 mₑ along a, 71 along b and 73 normal to the ab plane, with a harmonic mean of 16.5. Their density-of-states mass, with all bands and valleys, is 11.8 mₑ. At the edge's own wavevector, the next band of its spin lies 0.07 eV higher. Among the states within 0.1 eV of the edge, that vertical distance falls to about 0.01 eV.", "The magnetic cell is twice as large as the crystal's primitive cell. That folds the bands, so the next band can be the same one, brought from another wavevector.", "The remaining notes are on the crystal's structure and ground state.", "The crystal's relaxation began in space group P312 with 9 atoms in the primitive cell, and didn't keep that symmetry."], "on_the_method": {"known_error": "We have no test on magnets or on bands as narrow as its electrons' and holes', whose masses depend strongly on the functional, and whose real carriers often hop as small polarons."}}, "run_times": {"this_property": ["r²SCAN+rVV10 single point with band energies, 6 runs (18 atoms, 96 k-points, spin-polarised): from 21 s (bands at 27 k-points) to 3.6 min (bands at 320 k-points) on 16 vCPUs, summing to 11 min.", "BoltzTraP2, band interpolation and Boltzmann transport (18 atoms, 12 bands, 236 irreducible k-points): 3 s on 4 vCPUs (AMD EPYC).", "Together these used 2.9 vCPU-hours."]}}